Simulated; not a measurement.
{"formula": "CaY2S4", "space_group": "Pnma", "property": "elastic stiffness", "method": {"name": "r²SCAN, from the stresses under strains of about 1% with the atoms relaxed, at 0 K", "program": "dft", "known_error": "In our tests of r²SCAN on semiconductors and insulators without moments, the bulk modulus was typically 6% from the measured one (167 crystals), and the shear modulus 4%, mostly too high (57)."}, "notes": ["The constants are the independent ones, in Voigt's notation, with x along a and y in the plane of a and b.", "The first three moduli are a polycrystal's, as Hill's means of Reuss's and Voigt's bounds, and they give the sound speeds and the Debye temperature. The hydrostatic bulk modulus is a single crystal's, in the limit of zero pressure. The minimum conductivity is Cahill's estimate of what vibrations alone would carry in the same solid fully disordered, at high temperature, and isn't the crystal's.", "An elastically stable crystal can still have unstable vibrations.", "The remaining notes are on the crystal's structure and ground state.", "The gap in r²SCAN is typically 20 to 30% too narrow, by our tests."], "caution": "The crystal's structure or ground state is in some doubt; see the notes after the results.", "structure": {"cell": {"a": 12.997, "b": 3.898, "c": 13.133}, "sites": [["Ca", "4c", 0.1298, 0.25, 0.0819], ["Y", "4c", 0.3541, 0.25, 0.2967], ["Y", "4c", 0.3917, 0.25, 0.9168], ["S", "4c", 0.0288, 0.25, 0.8824], ["S", "4c", 0.2442, 0.25, 0.4744], ["S", "4c", 0.2821, 0.25, 0.737], ["S", "4c", 0.4672, 0.25, 0.1173]], "relaxed_in": "r²SCAN", "starting_structure": "a calculated one from the Materials Project"}, "values": {"bulk_modulus_GPa": 66.5, "shear_modulus_GPa": 32.6, "young_modulus_GPa": 84.0, "poisson_ratio": 0.29, "elastically_stable": true, "elastic_constants_GPa": {"C11": 108, "C12": 38.6, "C13": 50.1, "C22": 142, "C23": 31.8, "C33": 108, "C44": 17.6, "C55": 35.2, "C66": 41.2}, "density_g_per_cm3": 3.46, "hydrostatic_bulk_modulus_GPa": 66.3, "bulk_modulus_bounds_GPa": [66.3, 66.6], "shear_modulus_bounds_GPa": [30.5, 34.7], "universal_anisotropy_index": 0.7, "bulk_over_shear_modulus": 2.04, "young_moduli_along_x_y_z_GPa": [81.0, 126, 83.2], "linear_compressibilities_along_x_y_z_per_TPa": [5.05, 4.4, 5.62], "longitudinal_sound_speed_km_per_s": 5.64, "transverse_sound_speed_km_per_s": 3.07, "mean_sound_speed_km_per_s": 3.42, "debye_temperature_K": 355, "minimum_lattice_thermal_conductivity_W_per_m_K": 0.79}, "measured": ["Measured: density 3.48 g/cm³ (Yb3S4 type, low-temperature modification, X-ray)."], "ground_state": {"method": "r²SCAN", "program": "dft", "energy_above_hull_meV_per_atom": 0, "magnetic_order": "none"}, "notes_on_the_results": {"notes": ["The remaining notes are on the crystal's structure and ground state.", "Learned potentials relaxed some other structures of this formula and put them higher, and DFT didn't calculate them, so one may still be lower."]}, "run_times": {"this_property": ["r²SCAN relaxation in a fixed cell for the elastic constants, 3 runs (28 atoms, 32 k-points): from 34 s (3 steps) to 1.9 min (5 steps) on 4 vCPUs, summing to 3.6 min.", "r²SCAN relaxation in a fixed cell for the elastic constants, 4 runs (28 atoms, 32 k-points): from 4 s (5 steps) to 4 s (4 steps) on one H100 GPU, summing to 16 s.", "Together these used 14 vCPU-minutes and 16 s of an H100."]}}